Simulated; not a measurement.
{"property": "migration barrier of a dopant or an impurity", "host": "Ge", "host_structure": "diamond-cubic", "guest": "Ta", "defect": "interstitial Ta", "charge": 1, "unpaired_electrons": 2, "choice_of_charge": "A rough first look in r²SCAN tried the charges +2, +1 and 0. This one was taken as the lowest of those over part of the gap. It needn't be the stable one at a given Fermi level.", "definition": "The highest point of the lowest path that was found on which the guest can travel without end in at least one direction, counted from the defect's lowest form (a form is a relaxed local minimum), at a fixed charge and spin. As for diffusion in equilibrium, the path needn't pass through that form, though a guest that starts there has to get out of it first. The guest may take a host atom's site while that atom stays beside it (within 3.3 Å for the lowest form, unless the path has a lower one, and about 4.7 Å on the way, or 0.3 Å more in the larger cell). It leaves out the energy to form the defect, and any trapping at others.", "method": "Plane-wave PAW DFT in our DFT code, on the host's r²SCAN lattice, with the supercell fixed and all atoms free. Forms were relaxed from many starts and joined by climbing-image elastic bands, in r²SCAN at 420 eV, in 64 sites with 2×2×2 k-points. The search then went on from its low forms and hops in 216 sites with one mean-value k-point. In all it took 98 relaxations and 68 bands in r²SCAN. r²SCAN's barrier is from single points on the deciding structures, at 520 eV with 2×2×2 k-points. HSE06's adds to each of those the change from r²SCAN to HSE06 in the 64-site cell, where both relaxed the forms and the bands. HSE06 had no search of its own. The number of unpaired electrons was held, and a path on which it changes could be lower. A charged cell has a uniform background, and no correction, which would nearly cancel in a barrier. There is no zero-point, thermal, spin–orbit or added dispersion term.", "known_errors": "Against measured barriers of interstitials, r²SCAN missed 13 in covalent semiconductors, mostly silicon, by 0.11 eV on average (at worst 0.75 too low); 5 of H, Li and He in TiO₂, SnO₂ and In₂O₃ by 0.42 eV on average (at worst 1.15 too low); and 10 loosely measured ones, most in nitrides, by 0.43 eV on average (at worst 1.15 too low). HSE06 did about as well. None was of a halogen or in HfO₂, ZrO₂ or Al₂O₃, and a measured barrier can include trapping or be along a harder direction. The search can miss a lower form or path. A second one, with other random starts and twice the effort, moved 3 of 97 barriers by over 0.1 eV. VASP, on the same structures, came within 0.02 eV of 18 r²SCAN barriers of closed-shell defects in hosts with a gap, on average, and 0.11 at worst.", "migration_barrier_eV": {"r2SCAN": 1.11, "HSE06": 1.13}, "r2SCAN_barrier_is_for_travel": "in all three dimensions", "directions": {"about": "These are r²SCAN's as relaxed, and those by extent count from form A. Directions and planes are in the conventional cell, and stand for their equivalents, which together may span more dimensions than one path does. All but the lowest had a lighter search, and so are upper bounds.", "r2SCAN_barriers_by_extent_of_travel_eV": {"in all three dimensions": 1.21}}, "path": {"about": "Structures and energies here are r²SCAN's as relaxed, before the final single points, and energies count from form A. A letter stands for all of a form's copies by symmetry, and a hop may be taken either way. Up to five of the lowest forms are listed, with those on the path. Other atoms than those named may lie well off their sites.", "forms": {"A": {"r2SCAN_energy_eV": 0.0, "is": "Ta between the sites. Nearest to the guest are 4 Ge at 2.51 to 2.60 Å and 6 Ge at 2.88 to 2.95 Å."}, "B": {"r2SCAN_energy_eV": 1.31, "is": "Ta on a site of Ge, with a displaced Ge atom 2.5 Å from it. Nearest to the guest are 5 Ge at 2.51 to 2.58 Å."}, "C": {"r2SCAN_energy_eV": 1.45, "is": "Ta on a site of Ge, with a displaced Ge atom 2.6 Å from it. Nearest to the guest are 5 Ge at 2.53 to 2.63 Å."}}, "hops": [{"hop": 1, "between": ["A", "A"], "largest_moves": "Ta by 2.5 Å", "r2SCAN_energies_along_it_eV": [0.0, 0.17, 0.83, 1.21, 0.83, 0.17, 0.0], "is_the_highest": true, "its_moments_or_occupations_change_on_the_way": true}], "a_sequence_of_hops_that_repeats": [1], "at_the_highest_saddle": "Nearest to the guest are 6 Ge at 2.54 to 2.64 Å."}, "other_spins_with_energies_over_this_lowest_form": [{"unpaired_electrons": 0, "is_a_closed_shell": true, "lowest_form_eV": {"r2SCAN": 0.01, "HSE06": -0.05}, "top_of_its_path_eV": {"r2SCAN": 1.35, "HSE06": 1.39}}], "r2SCAN_as_relaxed_by_sites_in_the_supercell_eV": {"64": 1.18, "216": 1.21, "64, for the larger cell's form and saddle": 1.18}, "structures": {"about": "The cells are the host's r²SCAN ones. The atoms are those within 4.5 Å of the guest, in Å from it, as r²SCAN relaxed them. The saddle needn't lie beside the lowest form.", "space_group": "Fd-3m (227)", "conventional_cell_ang": [[5.675, 0.0, 0.0], [0.0, 5.675, 0.0], [0.0, 0.0, 5.675]], "supercell_ang": [[0.0, -17.025, 0.0], [-17.025, 0.0, 0.0], [0.0, 0.0, -17.025]], "lowest_form": ["Ta 0.00 0.00 0.00", "Ge -1.45 1.45 -1.45", "Ge 1.48 1.54 1.48", "Ge 1.48 -1.48 -1.54", "Ge -1.54 -1.48 1.48", "Ge 2.88 -0.01 0.01", "Ge 0.00 -0.01 2.88", "Ge 0.01 -2.88 0.01", "Ge -2.94 -0.03 0.02", "Ge 0.02 -0.02 -2.94", "Ge 0.02 2.94 0.02"], "highest_saddle": ["Ta 0.00 0.00 0.00", "Ge 0.81 2.33 0.61", "Ge -0.80 -2.34 -0.63", "Ge -0.81 0.61 2.34", "Ge 0.81 -0.62 -2.34", "Ge -2.39 -0.79 0.79", "Ge 2.39 0.78 -0.80", "Ge -2.09 2.10 -2.11", "Ge 2.10 -2.11 2.10", "Ge -3.61 0.72 -0.73", "Ge 3.61 -0.73 0.72", "Ge 0.71 -0.78 3.64", "Ge -0.71 0.77 -3.64", "Ge -0.71 3.64 -0.78", "Ge 0.71 -3.65 0.77"]}, "warnings_in_any_run_including_those_set_aside": {"cutoff_below_recommended": "The cutoff of 420 eV is below the recommended 500 eV.", "changed_orbitals": "An atom's p, d or f electrons moved to other orbitals or atoms between two SCF runs.", "neb_electronic_states": "The barrier may be based on energies from two different electronic states.", "neb_end_point": "The last end point is at least 0.032 eV higher than another geometry on the same side of the energy maximum, so the barrier from this end point is underestimated.", "gap_may_close": "The band gap may be spurious or overestimated because this calculation uses exact exchange with too few k-points.", "barrier_in_doubt": "The path is highest at an end point, so it has no barrier, to the accuracy of force_tolerance.", "lost_moment": "An atom or the cell lost its initial magnetic moment.", "excitonic_instability": "This calculation may have missed a lower-energy state that has a band gap or unpaired electrons."}, "run_times": ["a first look at one charge, with several r²SCAN relaxations side by side, in our DFT code (65 atoms): 1,031 s on 16 vCPUs (AMD EPYC).", "a stretch of the search, which is many r²SCAN relaxations and elastic bands, in our DFT code, 6 runs (65 to 217 atoms): 2,668 to 8,880 s each on 32 vCPUs (AMD EPYC, Intel Xeon).", "r²SCAN single point, in our DFT code, 6 runs (65 atoms): 37 to 78 s each on 16 vCPUs (AMD EPYC).", "a stretch of the search, which is many r²SCAN relaxations and elastic bands, in our DFT code, 5 runs (65 atoms): 3,328 to 6,749 s each on 16 vCPUs (AMD EPYC).", "r²SCAN single point, at the higher cutoff and on the finer mesh, in our DFT code, 2 runs (217 atoms): 765 to 815 s each on 32 vCPUs (AMD EPYC).", "relaxations in r²SCAN and then in HSE06, in our DFT code, 2 runs (65 atoms): 445 to 1,082 s each on 16 vCPUs (AMD EPYC).", "elastic bands in r²SCAN and then in HSE06, with their ends' relaxations, in our DFT code, 3 runs (65 atoms): 2,213 to 6,331 s each on 32 vCPUs (AMD EPYC, Intel Xeon).", "HSE06 single point, in our DFT code, 2 runs (65 atoms): 369 to 718 s each on 16 vCPUs (AMD EPYC).", "r²SCAN single point, at the higher cutoff and on the finer mesh, in our DFT code, 2 runs (217 atoms): 615 to 744 s each on 16 vCPUs (AMD EPYC).", "elastic bands in r²SCAN and then in HSE06, with their ends' relaxations, in our DFT code (65 atoms): 2,115 s on 16 vCPUs (AMD EPYC).", "r²SCAN single points that test a closed shell against spin-polarised states, in our DFT code (217 atoms): 883 s on 32 vCPUs (AMD EPYC).", "r²SCAN and HSE06 single points that test a closed shell against spin-polarised states, in our DFT code, 2 runs (65 atoms): 2,005 to 2,752 s each on 16 vCPUs (AMD EPYC, Intel Xeon)."]}